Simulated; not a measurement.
{"formula": "Sr2PdGa3Al4", "space_group": "P-4m2", "property": "orbital make-up of the electronic states", "method": {"name": "r²SCAN, with Löwdin's projections of the states", "program": "our DFT code", "known_error": "In our tests on 61 crystals, our DFT code and VASP agreed within 0.05 eV on a centre and 1 point on a share nine times in ten, but another choice of orbitals often changes a share by 10 to 60% of itself, and typically moves a centre by 0.1 eV, or by 0.3 for an early metal's d and 0.7 for a metal's p."}, "notes": ["Our DFT code projects the states on free atoms' orbitals, made orthogonal by Löwdin's method, and our own script averages over energy, so counts and shares are approximate.", "A shell's centre is the mean energy of the middle 80% of its filled states, over all its element's atoms, and its marks are the means around their 10% and 90% points. Its count includes its share of the bonds, so a formally empty shell has one too.", "Energies are from the Fermi level, and states are counted down to −12 eV, or −17 for Ga 4s, Ga 4p and Al 3p. A shell may have gaps between its marks, so its centre is a mean and needn't be a level. Weight in a distant band can pull a mark far out, and the centre too.", "Densities of states are of both spins, and are converged to about 5%, except beside narrow peaks and in dips. Those at the Fermi level are averaged over about 0.1 eV, so beside a steep edge they take in its tail.", "The rest of the states lies in shells that aren't named, such as most elements' outer s, or in no orbital, as between the atoms. Most metals' empty p shells aren't projected on, so their neighbours' counts and shares take in part of that weight.", "The empty d shell of Sr is projected on for the shares, and not for the counts.", "The d shell of Sr is wide enough to take in part of the neighbours' states, so its weight at the Fermi level can be too high."], "structure": {"cell": {"a": 4.343, "c": 10.988}, "sites": [["Sr", "2g", 0, 0.5, 0.2454], ["Pd", "1a", 0, 0, 0], ["Ga", "1b", 0.5, 0.5, 0], ["Ga", "2g", 0, 0.5, 0.6396], ["Al", "1c", 0.5, 0.5, 0.5], ["Al", "1d", 0, 0, 0.5], ["Al", "2g", 0, 0.5, 0.8781]], "relaxed_in": "r²SCAN", "starting_structure": "a calculated one from the Alexandria database"}, "values": {"filled_shells": {"Pd 4d": {"electrons_per_atom": 9.4, "centre_eV": -3.4, "lower_mark_eV": -4.5, "upper_mark_eV": -2.0}, "Ga 4s": {"electrons_per_atom": 1.1, "centre_eV": -6.78, "lower_mark_eV": -9.1, "upper_mark_eV": -2.4}, "Ga 4p": {"electrons_per_atom": 2.6, "centre_eV": -2.9, "lower_mark_eV": -6.3, "upper_mark_eV": -0.7}, "Al 3p": {"electrons_per_atom": 2.2, "centre_eV": -3.24, "lower_mark_eV": -7.9, "upper_mark_eV": -0.6}}, "states_at_the_fermi_level_per_eV_per_atom": 0.31, "mean_states_per_eV_per_atom_in_ranges_from_the_fermi_level": {"−1.5 to 0 eV": 0.38, "−0.3 to 0 eV": 0.3, "0 to 0.3 eV": 0.3, "0 to 1.5 eV": 0.29}, "shares_at_the_fermi_level_percent": {"Al 3p": 30, "Ga 4p": 25, "Sr 4d": 23, "Pd 4d": 6, "Ga 4s": 2, "the rest": 14}, "states_at_the_fermi_level_per_eV_per_atom_of_its_element": {"Sr 4d": 0.36, "Pd 4d": 0.18, "Ga 4s": 0.025, "Ga 4p": 0.26, "Al 3p": 0.24}}, "ground_state": {"method": "r²SCAN", "program": "our DFT code", "energy_above_hull_meV_per_atom": 56, "magnetic_order": "none"}, "notes_on_the_results": {"notes": ["Within 1.5 eV of the Fermi level the density of states, per eV and atom and averaged over about 0.1 eV, is highest (0.50) at −0.50 eV. Within 1.5 eV of the Fermi level it is lowest (0.24) at +0.65 eV."]}, "run_times": {"this_property": ["Our DFT code, r²SCAN single point with density of states, 2 runs (10 atoms, 256 k-points, 1,350-point k-mesh for the density of states): 26 to 27 s each on 16 vCPUs (AMD EPYC).", "Of these, the runs added for the analysis of the shells (methods run: r²SCAN) used 7.2 vCPU-minutes.", "Of these, the runs added for the analysis of the Fermi level (methods run: r²SCAN) used 6.9 vCPU-minutes.", "A calculation may also rest on runs that weren't added for it."]}}